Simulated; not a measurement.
{"material": "P6₃/mcm Nb₅N₆(0001) on P-3m1 Co₂AlSi₂(0001)", "family": "joints between two conductors", "design": {"substrate": "Co2AlSi2", "film": "Nb5N6", "fit": 1}, "method": "One abrupt interface between two stoichiometric slabs in vacuum, at 0 K, with the film strained to the substrate. Indices are on the axes of each space group's standard setting. Each crystal was relaxed beforehand in r²SCAN+rVV10 in VASP. The learned potential PET-MAD ranked its faces and endings, and with D3 chose the arrangement, and but for magnetic metals and some other magnets set the film's thinning and inner displacements and each slab's far face, which DFT holds as they are. r²SCAN+rVV10 in our DFT code (PAW, 480 eV, dipole correction) relaxed up to 6 Å on each side of the interface, and the same atoms of each slab alone, for up to three pairs of endings. The values are those of the pair with the highest work of separation less the cost of its two cuts, which is the potential's less what the bare slabs gain in DFT.", "check_against_measurements": {"summary": "The works were compared with published values for 30 pairs. The 6 pairs of solid elements, whose values rest on estimated surface energies, were 0.27 J/m² off (root mean square), but the 24 of a metal on a carbide, nitride or boride, mostly measured as liquid drops and then raised by 28% (the median by which the solid metals' calculated surface energies exceed their liquids' measured surface tensions), were 1.3 J/m² too high on average, and their differences hardly beat predicting none (1.15 against 1.26 J/m²). The work functions of 41 faces, nearly all of elements, were 0.31 eV off, and 0.11 eV too low on average. Works between other compounds, and the distance, are unchecked. About a fifth of the library was added after this comparison: most of its magnets, ordered alloys and semimetals, every crystal of over 24 atoms, and those with Pr, Nd or a noble gas.", "properties": {"work of separation": {"bar": "missed, with an error in a change of 1.18 J/m², against a bar of 0.45 and 1.44 for predicting no change", "least_change_taken_as_resolved": "1.45 J/m²"}, "contact potential": {"bar": "missed, with an error in a change of 0.41 eV, against a bar of 0.30 and 0.82 for predicting no change", "least_change_taken_as_resolved": "0.45 eV"}}}, "warnings": ["Nothing tests how far the two crystals would react in time, or whether this interface could be grown. Other faces, endings or oxygen contents can give very different values."], "substrate": {"formula": "Co2AlSi2", "space_group": "P-3m1", "lattice_lengths_A": [3.884, 3.884, 4.58], "face": "(0001)", "cells_in_the_ending": 1, "outer_planes_before_relaxing": "Si, Co at 0.9 Å, Al at 1.6 Å, Co at 2.3 Å", "on_the_relaxed_bare_face": "each element's outermost atom lies at a depth of 0.0 Å for Si, 0.8 Å for Co and 1.4 Å for Al", "bare_work_function_eV": 5.1}, "film": {"formula": "Nb5N6", "space_group": "P6_3/mcm", "lattice_lengths_A": [5.2, 5.2, 10.387], "face": "(0001)", "cells_in_the_ending": 1, "outer_planes_before_relaxing": "Nb, N₃ at 1.3 Å, Nb₃ at 2.6 Å (the cut goes through a plane of Nb₂, and leaves it partly filled, with Nb)", "on_the_relaxed_bare_face": "each element's outermost atom lies at a depth of 0.0 Å for Nb and 0.9 Å for N", "note": "The lattice lengths are the unstrained crystal's, and the bare levels the strained film's.", "bare_work_function_eV": 3.54}, "fit": "4 cells of Nb₅N₆(0001) on 7 of Co₂AlSi₂(0001), with [2-1-10] along [5-4-10], in 91.4 Å² and 237 atoms; the film is strained by −1.2% and −1.2% in the plane and +0.9% along its normal", "values": {"work_of_separation_J_per_m2": 2.31, "shortest_distance_across_A": 2.54, "contact_potential_eV": -1.57}, "standard_errors": {}, "definitions": {"work_of_separation_J_per_m2": "The energy to part the interface into two relaxed slabs, with the film still strained.", "shortest_distance_across_A": "The shortest distance between an atom of the substrate and one of the film.", "contact_potential_eV": "The film's work function less the substrate's, on the bare faces that join."}, "search": ["the learned potential PET-MAD, with D3's dispersion, relaxed 32 placings, and has a work of separation of 2.68 J/m² for this one", "Co₂AlSi₂ ends, before relaxing and in one cell of its face, in Si, Co at 0.9 Å, Al at 1.6 Å, Co at 2.3 Å", "Nb₅N₆ ends, before relaxing and in one cell of its face, in Nb, N₃ at 1.3 Å, Nb₃ at 2.6 Å (the cut goes through a plane of Nb₂, and leaves it partly filled, with Nb)"], "other_endings": [], "bonding": "shortest distance across 2.54 Å (Nb–Si, the film's atom first); contacts within 1.17 times their covalent radii and 0.7 Å of both atoms' shortest: Nb–Si 6.6 per nm² at 2.54–2.98 Å, Nb–Co 3.3 per nm² at 2.81–2.82 Å", "structure": {"cell_A": [[-1.942, 10.091, 0.0], [-7.768, -6.727, 0.0], [0.0, 0.0, 43.2]], "symbols": "Si Co Al Co Si Si Co Al Co Si Si Co Al Co Si Si Co Al Co Si Si Co Al Co Si Si Co Al Co Si Si Co Al Co Si Si Co Al Co Si Si Co Al Co Si Si Co Al Co Si Si Co Al Co Si Si Co Al Co Si Si Co Al Co Si Si Co Al Co Si Si Co Al Co Si Si Co Al Co Si Si Co Al Co Si Si Co Al Co Si Si Co Al Co Si Si Co Al Co Si Si Co Al Co Si Nb N N N Nb Nb Nb N N N Nb Nb N N N Nb Nb Nb N N N Nb Nb N N N Nb Nb Nb N N N Nb Nb N N N Nb Nb Nb N N N Nb Nb N N N Nb Nb Nb N N N Nb Nb N N N Nb Nb Nb N N N Nb Nb N N N Nb Nb Nb N N N Nb Nb N N N Nb Nb Nb N N N Nb Nb N N N Nb Nb Nb N N N Nb Nb N N N Nb Nb Nb N N N Nb Nb N N N Nb Nb Nb N N N Nb Nb N N N Nb Nb Nb N N N Nb", "substrate_atoms": 105, "positions_from_the_learned_potential_A": [[-5.83, -1.12, 6.99], [-3.88, -2.24, 7.73], [-5.83, -3.36, 8.4], [-5.83, -1.12, 9.27], [-3.88, -2.24, 10.06], [-5.83, -1.12, 11.5], [-3.88, -2.24, 12.34], [-5.83, -3.36, 13.08], [-5.83, -1.12, 13.82], [-3.9, -2.25, 14.64], [-5.85, -1.14, 16.1], [-3.92, -2.27, 16.85], [-5.82, -3.37, 17.79], [-5.82, -1.14, 18.5], [-3.68, -2.29, 19.07], [-7.77, 2.25, 6.99], [-5.82, 1.13, 7.73], [-7.77, 0.01, 8.4], [-7.77, 2.25, 9.27], [-5.83, 1.13, 10.06], [-7.77, 2.24, 11.5], [-5.83, 1.12, 12.34], [-7.77, -0.0, 13.08], [-7.77, 2.24, 13.82], [-5.82, 1.12, 14.67], [-7.76, 2.23, 16.09], [-5.84, 1.1, 16.91], [-7.76, 0.0, 17.79], [-7.74, 2.27, 18.42], [-5.81, 1.07, 19.22], [-3.88, 2.25, 6.99], [-1.94, 1.13, 7.73], [-3.88, 0.01, 8.4], [-3.88, 2.25, 9.27], [-1.94, 1.13, 10.06], [-3.88, 2.24, 11.5], [-1.94, 1.12, 12.34], [-3.88, -0.0, 13.08], [-3.88, 2.24, 13.82], [-1.94, 1.14, 14.64], [-3.88, 2.26, 16.09], [-1.94, 1.17, 16.85], [-3.92, -0.01, 17.63], [-3.93, 2.25, 18.42], [-2.09, 0.97, 19.07], [-5.83, 5.61, 6.99], [-3.88, 4.49, 7.73], [-5.83, 3.37, 8.4], [-5.83, 5.61, 9.27], [-3.88, 4.49, 10.06], [-5.83, 5.61, 11.5], [-3.88, 4.48, 12.34], [-5.83, 3.36, 13.08], [-5.83, 5.61, 13.82], [-3.88, 4.49, 14.67], [-5.84, 5.6, 16.09], [-3.86, 4.48, 16.91], [-5.82, 3.36, 17.65], [-5.81, 5.57, 18.42], [-3.85, 4.52, 19.22], [-7.77, -4.48, 6.99], [-7.77, 4.49, 7.73], [-7.77, -6.72, 8.4], [-7.77, -4.48, 9.27], [-7.77, 4.49, 10.06], [-7.77, -4.48, 11.5], [-7.77, 4.48, 12.34], [0.0, 0.0, 13.08], [-7.77, -4.48, 13.82], [-7.77, 4.49, 14.67], [-7.77, -4.45, 16.1], [-7.77, 4.5, 16.91], [-7.76, -6.69, 17.64], [-7.78, -4.48, 18.5], [-7.82, 4.49, 19.22], [-1.94, 5.61, 6.99], [-7.77, -2.24, 7.73], [-1.94, 3.37, 8.4], [-1.94, 5.61, 9.27], [-7.77, -2.24, 10.06], [-1.94, 5.61, 11.5], [-7.77, -2.24, 12.34], [-1.94, 3.36, 13.08], [-1.94, 5.61, 13.82], [-7.77, -2.24, 14.68], [-1.91, 5.59, 16.1], [-7.77, -2.25, 16.95], [-1.95, 3.36, 17.79], [-1.93, 5.62, 18.5], [-7.77, -2.24, 19.27], [-1.94, -1.12, 6.99], [-1.94, 7.85, 7.73], [-3.88, 6.73, 8.4], [-1.94, -1.12, 9.27], [-1.94, 7.85, 10.06], [-1.94, -1.12, 11.5], [-1.94, 7.85, 12.34], [-3.88, 6.73, 13.08], [-1.94, -1.12, 13.82], [-1.93, 7.84, 14.64], [-1.94, -1.12, 16.0], [-1.9, 7.83, 16.85], [-3.85, 6.7, 17.64], [-1.94, -1.12, 18.19], [-2.0, 8.05, 19.07], [-1.93, 6.72, 36.21], [-3.2, 5.64, 35.3], [-2.24, 8.35, 35.31], [-8.14, -0.56, 35.3], [-7.47, 3.95, 33.94], [-1.62, 4.99, 33.94], [-8.37, 1.13, 33.94], [-8.11, -0.58, 32.61], [-3.23, 5.63, 32.62], [-2.24, 8.39, 32.62], [-8.73, 2.8, 31.33], [-1.93, 6.72, 31.33], [-1.59, 5.07, 30.04], [-7.43, 3.89, 30.04], [-8.44, 1.13, 30.04], [-3.22, 5.56, 28.7], [-8.05, -0.54, 28.7], [-2.3, 8.42, 28.7], [-7.43, 3.89, 27.36], [-8.44, 1.13, 27.36], [-1.59, 5.06, 27.36], [-1.94, 6.74, 26.07], [-8.73, 2.79, 26.07], [-3.25, 5.64, 24.79], [-2.24, 8.39, 24.77], [-8.11, -0.56, 24.83], [-7.45, 3.94, 23.44], [-1.62, 4.99, 23.52], [-8.36, 1.13, 23.45], [-8.11, -0.59, 22.18], [-3.21, 5.61, 22.16], [-2.22, 8.25, 22.12], [-1.89, 6.54, 21.11], [-0.96, 1.67, 36.21], [-2.22, 0.6, 35.3], [-1.27, 3.31, 35.31], [-7.17, -5.6, 35.3], [-6.5, -1.1, 33.94], [-0.65, -0.05, 33.94], [-7.39, -3.91, 33.94], [-7.14, -5.62, 32.61], [-2.26, 0.58, 32.62], [-1.27, 3.34, 32.62], [-7.76, -2.25, 31.33], [-0.96, 1.68, 31.33], [-0.62, 0.02, 30.04], [-6.46, -1.15, 30.04], [-7.46, -3.92, 30.04], [-2.25, 0.51, 28.7], [-7.08, -5.58, 28.7], [-1.33, 3.38, 28.7], [-6.46, -1.15, 27.36], [-7.47, -3.92, 27.36], [-0.62, 0.02, 27.36], [-0.97, 1.66, 26.07], [-7.76, -2.25, 26.08], [-2.25, 0.58, 24.77], [-1.28, 3.34, 24.82], [-7.14, -5.65, 24.8], [-6.5, -1.09, 23.52], [-0.63, -0.06, 23.42], [-7.38, -3.91, 23.52], [-7.12, -5.6, 22.16], [-2.14, 0.66, 22.12], [-1.24, 3.35, 22.18], [-0.82, 1.8, 21.11], [-4.85, -1.69, 36.21], [-6.11, -2.77, 35.3], [-5.15, -0.06, 35.31], [-3.28, -2.24, 35.3], [-2.62, 2.27, 33.94], [-4.53, -3.42, 33.94], [-3.51, -0.55, 33.94], [-3.25, -2.26, 32.61], [-6.14, -2.78, 32.62], [-5.15, -0.02, 32.62], [-3.87, 1.11, 31.33], [-4.85, -1.69, 31.33], [-4.5, -3.34, 30.04], [-2.57, 2.21, 30.04], [-3.58, -0.56, 30.04], [-6.13, -2.85, 28.7], [-3.19, -2.22, 28.7], [-5.21, 0.01, 28.7], [-2.57, 2.21, 27.36], [-3.58, -0.56, 27.36], [-4.5, -3.34, 27.36], [-4.83, -1.69, 26.07], [-3.87, 1.12, 26.07], [-6.12, -2.78, 24.82], [-5.13, -0.01, 24.8], [-3.25, -2.26, 24.77], [-2.61, 2.27, 23.44], [-4.54, -3.41, 23.45], [-3.5, -0.54, 23.42], [-3.37, -2.2, 22.12], [-6.15, -2.77, 22.18], [-5.17, -0.02, 22.16], [-5.02, -1.63, 21.11], [-5.82, 3.36, 36.21], [-7.08, 2.28, 35.3], [-6.12, 4.99, 35.31], [-4.25, 2.8, 35.3], [-3.59, 7.31, 33.94], [-5.5, 1.63, 33.94], [-4.48, 4.5, 33.94], [-4.22, 2.79, 32.61], [-7.11, 2.26, 32.62], [-6.12, 5.02, 32.62], [-4.85, 6.16, 31.33], [-5.82, 3.36, 31.33], [-5.47, 1.7, 30.04], [-3.54, 7.25, 30.04], [-4.55, 4.49, 30.04], [-7.1, 2.2, 28.7], [-4.16, 2.83, 28.7], [-6.18, 5.06, 28.7], [-3.54, 7.25, 27.36], [-4.55, 4.49, 27.36], [-5.47, 1.7, 27.36], [-5.82, 3.36, 26.07], [-4.85, 6.16, 26.07], [-7.11, 2.27, 24.79], [-6.12, 5.03, 24.79], [-4.22, 2.78, 24.79], [-3.6, 7.31, 23.42], [-5.5, 1.66, 23.44], [-4.5, 4.48, 23.44], [-4.26, 2.82, 22.13], [-7.06, 2.29, 22.13], [-6.12, 4.98, 22.13], [-5.82, 3.36, 20.99]], "relaxed_positions_A": [[-5.83, -1.12, 6.99], [-3.88, -2.24, 7.73], [-5.83, -3.36, 8.4], [-5.83, -1.12, 9.27], [-3.88, -2.24, 10.06], [-5.83, -1.12, 11.5], [-3.88, -2.24, 12.34], [-5.83, -3.36, 13.08], [-5.83, -1.12, 13.82], [-3.9, -2.25, 14.66], [-5.85, -1.14, 16.1], [-3.92, -2.28, 16.88], [-5.82, -3.37, 17.79], [-5.83, -1.14, 18.56], [-3.68, -2.31, 19.11], [-7.77, 2.25, 6.99], [-5.82, 1.13, 7.73], [-7.77, 0.01, 8.4], [-7.77, 2.25, 9.27], [-5.83, 1.13, 10.06], [-7.77, 2.24, 11.5], [-5.83, 1.12, 12.34], [-7.77, 0.0, 13.08], [-7.77, 2.24, 13.82], [-5.82, 1.11, 14.67], [-7.76, 2.23, 16.08], [-5.84, 1.1, 16.91], [-7.76, 0.0, 17.78], [-7.71, 2.28, 18.47], [-5.81, 1.07, 19.21], [-3.88, 2.25, 6.99], [-1.94, 1.13, 7.73], [-3.88, 0.01, 8.4], [-3.88, 2.25, 9.27], [-1.94, 1.13, 10.06], [-3.88, 2.24, 11.5], [-1.94, 1.12, 12.34], [-3.88, 0.0, 13.08], [-3.88, 2.24, 13.82], [-1.93, 1.13, 14.66], [-3.88, 2.25, 16.08], [-1.96, 1.17, 16.88], [-3.92, -0.02, 17.65], [-3.94, 2.26, 18.47], [-2.09, 0.97, 19.11], [-5.83, 5.61, 6.99], [-3.88, 4.49, 7.73], [-5.83, 3.37, 8.4], [-5.83, 5.61, 9.27], [-3.88, 4.49, 10.06], [-5.83, 5.61, 11.5], [-3.88, 4.48, 12.34], [-5.83, 3.36, 13.08], [-5.83, 5.61, 13.82], [-3.87, 4.49, 14.67], [-5.83, 5.6, 16.08], [-3.87, 4.48, 16.91], [-5.83, 3.36, 17.59], [-5.81, 5.53, 18.47], [-3.85, 4.51, 19.21], [-7.77, -4.48, 6.99], [-7.77, 4.49, 7.73], [-7.77, -6.72, 8.4], [-7.77, -4.48, 9.27], [-7.77, 4.49, 10.06], [-7.77, -4.48, 11.5], [-7.77, 4.48, 12.34], [0.0, 0.0, 13.08], [-7.77, -4.48, 13.82], [-7.77, 4.49, 14.67], [-7.76, -4.46, 16.1], [-7.78, 4.5, 16.91], [-7.76, -6.69, 17.65], [-7.78, -4.48, 18.55], [-7.81, 4.49, 19.21], [-1.94, 5.61, 6.99], [-7.77, -2.24, 7.73], [-1.94, 3.37, 8.4], [-1.94, 5.61, 9.27], [-7.77, -2.24, 10.06], [-1.94, 5.61, 11.5], [-7.77, -2.24, 12.34], [-1.94, 3.36, 13.08], [-1.94, 5.61, 13.82], [-7.76, -2.24, 14.68], [-1.91, 5.59, 16.1], [-7.77, -2.25, 16.95], [-1.95, 3.36, 17.78], [-1.92, 5.6, 18.55], [-7.77, -2.25, 19.27], [-1.94, -1.12, 6.99], [-1.94, 7.85, 7.73], [-3.88, 6.73, 8.4], [-1.94, -1.12, 9.27], [-1.94, 7.85, 10.06], [-1.94, -1.12, 11.5], [-1.94, 7.85, 12.34], [-3.88, 6.73, 13.08], [-1.94, -1.12, 13.82], [-1.92, 7.83, 14.66], [-1.94, -1.13, 16.02], [-1.9, 7.83, 16.88], [-3.85, 6.7, 17.65], [-1.94, -1.13, 18.25], [-1.98, 8.04, 19.11], [-1.94, 6.72, 36.26], [-3.2, 5.64, 35.35], [-2.24, 8.35, 35.35], [-8.14, -0.56, 35.34], [-7.48, 3.95, 33.98], [-1.62, 4.99, 33.98], [-8.37, 1.13, 33.98], [-8.11, -0.58, 32.66], [-3.23, 5.63, 32.66], [-2.24, 8.39, 32.66], [-8.73, 2.8, 31.37], [-1.94, 6.72, 31.37], [-1.59, 5.07, 30.08], [-7.43, 3.89, 30.08], [-8.44, 1.13, 30.08], [-3.22, 5.56, 28.75], [-8.05, -0.54, 28.75], [-2.3, 8.42, 28.75], [-7.43, 3.89, 27.41], [-8.44, 1.13, 27.41], [-1.59, 5.06, 27.41], [-1.94, 6.73, 26.09], [-8.73, 2.81, 26.13], [-3.24, 5.62, 24.89], [-2.25, 8.39, 24.88], [-8.1, -0.56, 24.9], [-7.47, 3.95, 23.54], [-1.63, 4.98, 23.58], [-8.36, 1.13, 23.53], [-8.14, -0.59, 22.26], [-3.2, 5.62, 22.25], [-2.23, 8.29, 22.24], [-1.92, 6.6, 21.19], [-0.97, 1.67, 36.26], [-2.23, 0.6, 35.35], [-1.27, 3.31, 35.35], [-7.17, -5.6, 35.34], [-6.5, -1.1, 33.98], [-0.65, -0.05, 33.98], [-7.4, -3.91, 33.98], [-7.14, -5.62, 32.66], [-2.26, 0.58, 32.66], [-1.27, 3.34, 32.66], [-7.76, -2.25, 31.37], [-0.97, 1.68, 31.37], [-0.62, 0.02, 30.08], [-6.46, -1.15, 30.08], [-7.47, -3.92, 30.08], [-2.25, 0.51, 28.75], [-7.08, -5.58, 28.75], [-1.33, 3.38, 28.75], [-6.46, -1.15, 27.41], [-7.47, -3.92, 27.41], [-0.62, 0.02, 27.41], [-0.97, 1.67, 26.09], [-7.76, -2.24, 26.15], [-2.25, 0.57, 24.88], [-1.28, 3.34, 24.91], [-7.13, -5.62, 24.89], [-6.51, -1.08, 23.59], [-0.64, -0.07, 23.52], [-7.38, -3.91, 23.58], [-7.15, -5.59, 22.25], [-2.18, 0.65, 22.23], [-1.24, 3.33, 22.26], [-0.87, 1.76, 21.19], [-4.85, -1.69, 36.26], [-6.11, -2.77, 35.35], [-5.15, -0.06, 35.35], [-3.29, -2.24, 35.34], [-2.62, 2.27, 33.98], [-4.53, -3.42, 33.98], [-3.51, -0.55, 33.98], [-3.25, -2.26, 32.66], [-6.14, -2.78, 32.66], [-5.15, -0.02, 32.66], [-3.88, 1.11, 31.37], [-4.85, -1.69, 31.37], [-4.5, -3.34, 30.08], [-2.58, 2.21, 30.08], [-3.58, -0.56, 30.08], [-6.14, -2.85, 28.75], [-3.2, -2.22, 28.75], [-5.21, 0.01, 28.75], [-2.58, 2.21, 27.41], [-3.58, -0.56, 27.41], [-4.5, -3.34, 27.41], [-4.84, -1.68, 26.08], [-3.88, 1.12, 26.13], [-6.13, -2.79, 24.91], [-5.16, -0.0, 24.89], [-3.25, -2.25, 24.88], [-2.62, 2.27, 23.53], [-4.54, -3.41, 23.53], [-3.5, -0.53, 23.52], [-3.35, -2.22, 22.24], [-6.15, -2.75, 22.26], [-5.17, -0.03, 22.25], [-4.98, -1.64, 21.19], [-5.82, 3.36, 36.26], [-7.08, 2.28, 35.35], [-6.13, 4.99, 35.35], [-4.26, 2.8, 35.34], [-3.59, 7.31, 33.98], [-5.5, 1.63, 33.98], [-4.48, 4.5, 33.98], [-4.23, 2.79, 32.66], [-7.11, 2.26, 32.66], [-6.12, 5.02, 32.66], [-4.85, 6.16, 31.37], [-5.82, 3.36, 31.37], [-5.47, 1.7, 30.08], [-3.55, 7.25, 30.08], [-4.55, 4.49, 30.08], [-7.11, 2.2, 28.75], [-4.17, 2.83, 28.75], [-6.18, 5.06, 28.75], [-3.55, 7.25, 27.41], [-4.56, 4.49, 27.41], [-5.47, 1.7, 27.41], [-5.82, 3.36, 26.08], [-4.84, 6.16, 26.13], [-7.11, 2.25, 24.89], [-6.13, 5.03, 24.89], [-4.22, 2.79, 24.88], [-3.61, 7.32, 23.52], [-5.5, 1.64, 23.53], [-4.49, 4.5, 23.54], [-4.28, 2.82, 22.22], [-7.06, 2.3, 22.22], [-6.12, 4.97, 22.22], [-5.83, 3.36, 21.12]], "largest_force_eV_per_A": 0.059}, "run_times": ["structure search with the learned potential PET-MAD and D3 (237 atoms): 303 s on 16 vCPUs (Intel Xeon).", "r²SCAN+rVV10 relaxation of a slab in our DFT code, 2 runs (105 to 237 atoms): 48 to 752 s each on 16 vCPUs (AMD EPYC, Intel Xeon).", "r²SCAN+rVV10 single point of a slab in our DFT code (237 atoms): 309 s on 60 vCPUs (AMD EPYC).", "r²SCAN+rVV10 single point of a slab in our DFT code (105 atoms): 78 s on 16 vCPUs (Intel Xeon).", "r²SCAN+rVV10 relaxation of a slab in our DFT code (132 atoms): 457 s on 16 vCPUs (AMD EPYC).", "r²SCAN+rVV10 single point of a slab in our DFT code (132 atoms): 523 s on 16 vCPUs (AMD EPYC)."]}